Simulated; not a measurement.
{"formula": "TiO(SO4)", "space_group": "C2/c", "property": "vacancy", "of": {"defect": "Ti vacancy", "site": ["Ti", "4e", 0, 0.0887, 0.25], "charge": 0}, "method": {"name": "r²SCAN supercell, relaxed in a fixed cell", "program": "dft", "known_error": "In 25 pure metals the vacancy's energy was 0.3 eV from the measured one on average and up to 1.1 eV off, and five vacancies other than O's in compounds with a gap were 0.2 to 1.1 eV too low; no alloy or metallic compound was checked, and of magnetic compounds only two oxides, whose O vacancies were 0.3 and 0.9 eV too high."}, "notes": ["It is in a supercell of 84 atoms that repeats every 10.3 Å.", "In the compound the chemical potential of Ti is at most its element's, and wherever it is lower, the vacancy costs less by as much.", "Only the neutral defect was calculated, though in a crystal with a gap a charged one may cost less.", "An element's sites are numbered in the order in which the structure lists them.", "The remaining notes are on the crystal's structure and ground state.", "In a wide-gap oxide of Ti, V, Nb, Ta, Mo or W, the gap in r²SCAN is typically 0 to 15% below the measured edge of absorption, by our tests."], "caution": "Some of these results are doubtful; see the notes after them.", "values": {"formation_energy_with_its_atom_put_in_its_element_eV": 12.03, "the_same_with_no_atom_moved_eV": 17.78, "element_as": "ω-Ti (space group P6/mmm, lower in r²SCAN than its usual form)", "change_of_net_moment_muB": 2.0}, "structure": {"cell": {"a": 5.145, "b": 13.783, "c": 9.489, "beta": 89.94}, "sites": [["Ti", "4c", 0.25, 0.25, 0], ["Ti", "4e", 0, 0.0887, 0.25], ["S", "8f", 0.2499, 0.3919, 0.4331], ["O", "8f", 0.0092, 0.3481, 0.0851], ["O", "8f", 0.0515, 0.1851, 0.5912], ["O", "8f", 0.201, 0.1709, 0.1566], ["O", "8f", 0.2219, 0.0313, 0.6698], ["O", "8f", 0.2268, 0.0699, 0.4216]], "relaxed_in": "r²SCAN", "starting_structure": "a calculated one from the Materials Project"}, "ground_state": {"method": "r²SCAN", "program": "dft", "energy_above_hull_meV_per_atom": 0, "magnetic_order": "none"}, "notes_on_the_results": {"notes": ["Those differ slightly, which adds to the error of any difference between the runs, and can by itself fail a check.", "Of the sites that DFT relaxed, the cheapest is Ti2.", "Relaxing moves the nearest atoms: 4 O by between 0.79 Å inwards and 0.32 Å outwards. That counts only the distance from the site, and the whole move is up to 1.30 Å. The distances that shorten by 0.4 Å or more, to under 3.6 Å, are 1 O–O from 2.72 to 1.20 Å, 1 O–Ti from 4.14 to 3.23 Å, 1 O–S from 4.00 to 3.44 Å, 1 O–O from 3.62 to 3.01 Å, 1 O–O from 3.90 to 3.02 Å, 1 O–O from 4.20 to 3.16 Å and 1 more, which may include new bonds.", "The crystal's gap in r²SCAN is 3.08 eV, and the vacancy leaves 3.0 empty states in it, about 2.7 eV above the valence band. Further empty levels lie down to about 0.2 eV under the conduction band, and its filled levels lie up to about 0.2 eV above the valence band.", "A learned potential (PET-OMat) gave DFT its first guess, and found no other low minimum by pushing the atoms around this vacancy. Nine further starting structures for DFT, on one of the sites, had a new bond or two between the vacancy's anions, or one anion moved into the empty site. One of the first kind gave the lowest form, though those anions moved apart again. Such a starting structure might lower another site too. Also relaxed: Ti2 from its first guess, 0.02 eV higher (its largest move is O's 0.81 Å and its shortest new contact is O–O at 1.20 Å); Ti2 from a starting structure with bonded anions, 2.53 eV higher (its largest move is O's 0.79 Å, its shortest new contact is O–O at 1.41 Å and its highest filled level lies about 0.7 eV above the valence band); Ti2 from a starting structure with an anion in the empty site, 3.23 eV higher (its largest move is O's 2.54 Å and its shortest new contact is O–O at 1.25 Å); Ti2 from a starting structure with an anion in the empty site, 3.32 eV higher. A further site was relaxed only with that potential, which puts Ti1 higher, though it can misrank them."]}, "run_times": {"this_property": ["The learned potential PET-OMat, relaxations of a supercell with a vacancy (83 atoms, 2 defect positions): 2.6 min on 16 vCPUs (Intel Xeon).", "r²SCAN relaxation in a fixed cell, 20 runs (9 k-points): from 43 s (83 atoms, 15 steps) to 3.6 min (83 atoms, 31 steps) on 16 vCPUs, summing to 38 min.", "r²SCAN single point, 31 runs: from 36 s to 3.2 min (both of those: 83 atoms, 9 k-points, spin-polarised) on 16 vCPUs (Intel Xeon), summing to 32 min.", "r²SCAN single point, 2 runs (28 atoms): 15 s (54 k-points) and 19 s (27 k-points) on 4 vCPUs (Intel Xeon).", "r²SCAN single point, 8 runs (83 atoms, 9 k-points, spin-polarised): 3.1 to 7.1 min each on 16 vCPUs (Intel Xeon), summing to 38 min.", "Together these used 30 vCPU-hours.", "Its runs, timed or not, include those on the perfect crystal, but not any shared ones behind its element's energy."]}}